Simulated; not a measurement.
{"material": "Two layers of GaSe, parallel, at −4% biaxial strain", "series": ["Two layers of GaSe, parallel: the biaxial strain changes"], "method": "Plane-wave PAW DFT in VASP, with static nuclei and a dipole correction, for a free-standing stack. It's relaxed in r²SCAN+rVV10 at 480 eV and 12×12 k-points, and again in each of rev-vdW-DF2, optB86b-vdW and LDA, on that method's own lattice. The lattice is the lone layer's, with the stated strain (positive is tensile). HSE06-D3(BJ) gives single points on the r²SCAN+rVV10 structures, at 350 eV and 9×9 k-points. Levels are generalised Kohn–Sham ones, on the mesh and the lines of symmetry, or for HSE06 on its mesh and at the main method's edges and valleys. Spin–orbit coupling is left out unless it's named, and starts with spin were tried in r²SCAN+rVV10. Each layer's type of structure is assumed, and it may never have been made in that form. The whole upper layer is shifted along the cell's long diagonal, and at each shift only its mean place in the plane is held. Each stacking keeps its symmetry, which in the hollows is threefold. Barriers and stresses are read from a Fourier series through those energies and slopes. Real bilayers switch by moving their walls, so the barrier gives no coercive field. The FFT grids are set by hand, so that compared runs share them, and VASP warns wherever one is under its accurate size.", "definitions": "In the eclipsed stacking the facing anions lie over each other, and the hollow ones are a third and two thirds of the cell's long diagonal from it. A stacking's letters are its planes' sites from the bottom, with capitals for the anions and a space between layers. Two layers are parallel if the sites run the same way from the first plane of each to its second. The binding energy is against the layers alone on the same lattice, per area of one interface, and a spacing is between the facing planes of atoms. The potential's step is the electrostatic potential in the vacuum above less that below, and so is positive where the dipole points up. An electron's vacuum level is that much higher below than above. The polarisation is the dipole per area, which is ε₀ times the step. The moved electrons are those that cross the middle of a gap as the layers are put together.", "known_errors": ["Against measurements, r²SCAN+rVV10's mean absolute error, as a share of their mean, is 16% for the steps of BN's and four dichalcogenides' parallel stacks of 2 to 6 layers (chiefly Wang et al., arXiv:2108.07659, and Cao et al., arXiv:2407.20303; 14 values, mostly too low; 18% in changes between like cases, with 13 of 16 the right way; mark met); 2.8% for a BN bilayer's steps up to 1.7 GPa (arXiv:2609.30491; 5 values, mostly too high; 13% in changes between like cases, with 10 of 10 the right way; mark met); 6% for the splittings at K between the layers of WSe₂ (2 values; 36% in changes between like cases, with 1 of 1 the right way; mark met); 7% for bilayers' shear modes (10 values, mostly too low; 29% in changes between like cases, with 4 of 4 the right way; mark met); 6% for their breathing modes (7 values, mostly too low; 48% in changes between like cases, with 5 of 5 the right way; mark met); 51% for a shear wall's width in WS₂ (Weston et al., arXiv:1911.12664, who don't define it; 1 value, too high; mark missed); 0.3% for hexagonal layers' lattice constants, against their bulk crystals' (11 values, mostly too high; 2.2% in changes between like cases, with 53 of 53 the right way; mark met); 1.6% for the distances between layers' middles, against their bulk crystals' (13 values, mostly too high; 3.4% in changes between like cases, with 67 of 67 the right way; mark met). The marks are our own, and were set beforehand.", "Barriers and binding energies weren't checked against measurements. In an early sample of these bilayers, the bridge's energy differs from the RPA's by 6% (40 cases, and 30% at worst) in r²SCAN+rVV10, and by 77% (40 cases, mostly above, and 124% at worst) in HSE06-D3(BJ). Neither the RPA nor HSE06-D3(BJ) has its own spacings, on which that energy depends steeply.", "The LDA has no long-range dispersion. Its binding energies in an early sample of bilayers differ from r²SCAN+rVV10's by 34% (144 cases, mostly below, and 50% at worst).", "In an early sample, Quantum ESPRESSO differs from VASP by 7% (47 cases, mostly below, and at worst −9.9 against +1.9 mV) in the step, and 11% (56 cases, mostly below, and 18% at worst) in the bridge's energy. Each such percentage is the sum of the differences' sizes over the sum of the values'. A later case can differ by more than the sample's worst.", "A Janus layer's own step differs between the codes through Quantum ESPRESSO's potentials, which were made for PBE. In one MoSSe layer its step is 11% under VASP's with PseudoDojo's and 5% over with SG15's, while harder potentials move VASP's by under 2%.", "Band edges and gaps weren't checked against measurements. These methods' gaps, HSE06's included, are usually under a free layer's quasiparticle gap."], "layers_from_the_bottom": [{"layer": "GaSe", "structure": "of GaSe's type", "r²SCAN+rVV10": {"own_lattice_constant_A": 3.751, "strain_percent": -4.0, "size_of_its_own_step_V": 0.0}}], "symmetry": "The two hollow stackings are each other's mirror images, with the same energy and opposite dipoles. So only the first is listed, and the bridge and the eclipsed stacking have no vertical dipole.", "lattice_constant_A": {"r²SCAN+rVV10": 3.601, "rev-vdW-DF2": 3.631, "optB86b-vdW": 3.622, "LDA": 3.558}, "binding_energy_in_the_lower_hollow_meV_per_A2": {"r²SCAN+rVV10": 15.54, "LDA": 8.45}, "stackings": {"first hollow": {"sites": "AbbA BccB", "spacing_A": {"r²SCAN+rVV10": 3.37, "rev-vdW-DF2": 3.29, "optB86b-vdW": 3.291, "LDA": 3.193}, "potential's_step_mV": {"r²SCAN+rVV10": -15.4, "rev-vdW-DF2": -21.7, "optB86b-vdW": -20.4, "LDA": -24.6, "HSE06-D3(BJ)": -14.2}, "upward_force_left_on_the_upper_layer_eV_per_A_per_cell": {"HSE06-D3(BJ)": -0.091}, "electrons_moved_up_1e12_per_cm2": {"r²SCAN+rVV10": [0.48]}, "rise_of_the_mean_potential_at_the_atoms_between_the_layers_mV": {"r²SCAN+rVV10": -15.6, "rev-vdW-DF2": -21.4, "rev-vdW-DF2 with spin–orbit coupling": -21.4, "optB86b-vdW": -20.3, "LDA": -24.8, "HSE06": -14.0}, "shear_mode_of_rigid_layers_per_cm": {"r²SCAN+rVV10": 11.9, "optB86b-vdW": 12.1, "LDA": 12.3}, "breathing_mode_of_rigid_layers_per_cm": {"r²SCAN+rVV10": 23.8, "rev-vdW-DF2": 24.0, "optB86b-vdW": 24.1, "LDA": 23.4}, "gap_eV": {"r²SCAN+rVV10": 2.446, "rev-vdW-DF2": 2.021, "rev-vdW-DF2 with spin–orbit coupling": 1.922, "optB86b-vdW": 2.071, "LDA": 1.994, "HSE06": 2.87}, "valence_and_conduction_edges_against_the_vacuum_above_eV": {"r²SCAN+rVV10": [-5.991, -3.546], "rev-vdW-DF2": [-5.895, -3.874], "rev-vdW-DF2 with spin–orbit coupling": [-5.797, -3.875], "optB86b-vdW": [-5.87, -3.799], "LDA": [-5.844, -3.85], "HSE06": [-6.25, -3.38]}, "their_places": {"r²SCAN+rVV10": ["0.20 of the way from Γ to K, with 49% and 51% on the layers from the bottom", "K, with 97% and 3% on the layers from the bottom"], "rev-vdW-DF2 with spin–orbit coupling": ["Γ, with 31% and 69% on the layers from the bottom", "M, with 56% and 44% on the layers from the bottom"], "HSE06": ["0.20 of the way from Γ to K, with 49% and 51% on the layers from the bottom", "K, with 98% and 2% on the layers from the bottom"]}}, "bridge": {"sites": "midway between the hollows", "energy_over_the_first_hollow_meV_per_cell": {"r²SCAN+rVV10": 10.94, "LDA": 10.94, "HSE06-D3(BJ)": 17.46}, "spacing_A": {"r²SCAN+rVV10": 3.463, "LDA": 3.315}, "upward_force_left_on_the_upper_layer_eV_per_A_per_cell": {"HSE06-D3(BJ)": -0.088}}, "eclipsed": {"sites": "AbbA AbbA", "energy_over_the_first_hollow_meV_per_cell": {"r²SCAN+rVV10": 56.0, "LDA": 45.81, "HSE06-D3(BJ)": 92.82}, "spacing_A": {"r²SCAN+rVV10": 3.934, "rev-vdW-DF2": 3.854, "optB86b-vdW": 3.846, "LDA": 3.811}, "upward_force_left_on_the_upper_layer_eV_per_A_per_cell": {"HSE06-D3(BJ)": -0.083}}}, "sliding_between_the_hollows": {"change_in_the_step_from_the_first_to_the_second_mV": {"r²SCAN+rVV10": 30.9, "rev-vdW-DF2": 43.4, "optB86b-vdW": 40.8, "LDA": 49.1, "HSE06-D3(BJ)": 28.4}, "half_the_change_in_polarisation_pC_per_m": {"r²SCAN+rVV10": 0.137, "rev-vdW-DF2": 0.192, "optB86b-vdW": 0.181, "LDA": 0.218, "HSE06-D3(BJ)": 0.126}, "methods_agree_on_that_change's_sign": "yes", "barrier_from_the_lower_hollow_meV_per_cell": {"r²SCAN+rVV10": 10.94, "LDA": 10.94}, "barrier_from_the_lower_hollow_meV_per_A2": {"r²SCAN+rVV10": 0.974, "LDA": 0.998}, "largest_shear_stress_out_of_the_lower_hollow_MPa": {"r²SCAN+rVV10": 236.0, "LDA": 249.0}}, "lone_wall_between_opposite_domains": {"model": "These are worked out from each method's sliding curve and the layer's stiffness, by the continuum Frenkel–Kontorova model of two flat sheets that share the strain, and not from a cell with a wall in it. A shear wall runs along the slip, and a tensile one across it. The width is the slip over its steepest gradient.", "layer's_C11_and_C12_N_per_m": {"r²SCAN+rVV10": [111.3, 31.4], "rev-vdW-DF2": [95.5, 27.5], "optB86b-vdW": [96.9, 28.1], "LDA": [105.8, 31.6]}, "shear_wall's_energy_eV_per_nm": {"r²SCAN+rVV10": 0.681, "optB86b-vdW": 0.65, "LDA": 0.664}, "shear_wall's_width_nm": {"r²SCAN+rVV10": 5.26, "optB86b-vdW": 4.78, "LDA": 4.95}, "tensile_wall's_energy_eV_per_nm": {"r²SCAN+rVV10": 1.137, "optB86b-vdW": 1.092, "LDA": 1.122}, "tensile_wall's_width_nm": {"r²SCAN+rVV10": 8.78, "optB86b-vdW": 8.03, "LDA": 8.36}}, "r²SCAN+rVV10_along_the_long_diagonal": {"shift_from_the_eclipsed_stacking_A": [0.0, 1.039, 2.079, 2.599, 3.118], "energy_meV_per_cell": [56.0, 33.94, 0.0, 6.16, 10.94], "spacing_A": [3.934, 3.685, 3.37, 3.429, 3.463], "potential's_step_mV": [0.0, -2.2, -15.4, -9.5, 0.0]}, "r²SCAN+rVV10_structure_in_the_first_hollow": {"cell_A": [[3.1184, -1.8004, 0.0], [3.1184, 1.8004, 0.0], [0.0, 0.0, 27.0]], "fractional_positions": {"Se": "0.0000 0.0000 0.2565; 0.0000 0.0000 0.4376; 0.3333 0.3333 0.5624; 0.3333 0.3333 0.7435", "Ga": "0.3333 0.3333 0.3021; 0.3333 0.3333 0.3920; 0.6667 0.6667 0.6080; 0.6667 0.6667 0.6979"}}, "run_times": ["r²SCAN+rVV10 relaxation in VASP, 4 runs (4 atoms): 158 to 407 s each on 8 vCPUs (AMD EPYC, Intel Xeon).", "r²SCAN+rVV10 relaxation in VASP, 4 runs (4 to 8 atoms): 339 to 975 s each on 16 vCPUs (AMD EPYC, Intel Xeon).", "r²SCAN+rVV10 relaxation in VASP, 4 runs (8 atoms): 547 to 738 s each on 32 vCPUs (AMD EPYC, Intel Xeon).", "r²SCAN+rVV10 single point and bands in VASP (8 atoms): 231 s on 32 vCPUs (AMD EPYC).", "r²SCAN+rVV10 single points in VASP (8 atoms): 926 s on 16 vCPUs (AMD EPYC).", "rev-vdW-DF2 relaxation in VASP, 7 runs (4 to 8 atoms): 83 to 422 s each on 8 vCPUs (AMD EPYC, Intel Xeon).", "rev-vdW-DF2 relaxation in VASP, 3 runs (8 atoms): 295 to 698 s each on 16 vCPUs (AMD EPYC).", "rev-vdW-DF2 single point and bands in VASP (8 atoms): 139 s on 16 vCPUs (Intel Xeon).", "rev-vdW-DF2 single point and bands with spin–orbit coupling in VASP (8 atoms): 523 s on 32 vCPUs (Intel Xeon).", "rev-vdW-DF2 single points in VASP (8 atoms): 464 s on 8 vCPUs (Intel Xeon).", "optB86b-vdW relaxation in VASP, 7 runs (4 to 8 atoms): 109 to 469 s each on 8 vCPUs (AMD EPYC, Intel Xeon).", "optB86b-vdW relaxation in VASP, 3 runs (8 atoms): 391 to 548 s each on 16 vCPUs (AMD EPYC).", "optB86b-vdW single point and bands in VASP (8 atoms): 222 s on 16 vCPUs (AMD EPYC).", "optB86b-vdW single points in VASP (8 atoms): 697 s on 8 vCPUs (AMD EPYC).", "LDA relaxation in VASP, 7 runs (4 to 8 atoms): 64 to 221 s each on 8 vCPUs (AMD EPYC, Intel Xeon).", "LDA relaxation in VASP, 3 runs (8 atoms): 205 to 337 s each on 16 vCPUs (AMD EPYC).", "LDA single point and bands in VASP (8 atoms): 98 s on 16 vCPUs (AMD EPYC).", "LDA single points in VASP (8 atoms): 525 s on 8 vCPUs (AMD EPYC).", "HSE06-D3(BJ) single point in VASP, 3 runs (8 atoms): 1,170 to 3,274 s each on 32 vCPUs (AMD EPYC).", "r²SCAN+rVV10 single points with spin in VASP (8 atoms): 914 s on 16 vCPUs (AMD EPYC).", "r²SCAN+rVV10 single points of the layers, together and alone, in VASP (8 atoms): 421 s on 16 vCPUs (Intel Xeon)."]}